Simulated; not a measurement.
{"formula": "Ag2ScInO4", "space_group": "P-3m1", "property": "point defect", "of": {"defect": "O vacancy", "site": ["O", "2d", "1/3", "2/3", 0.0805]}, "method": {"name": "HSE06 supercell at one k-point, with the atoms held where r²SCAN left them after a search in PBEsol, and corrected for its size", "program": "VASP 6.6.1, with our DFT code for the band gap and the permittivities, and pydefect 0.10.1 for the correction", "known_error": "Seven anion vacancies' levels were 0.5 eV from measured ones on average."}, "notes": ["The remaining notes are on the crystal's structure and ground state.", "r²SCAN puts Cu's and Ag's filled d levels too high, so such a compound's gap is typically 0.8 to 1.5 eV too narrow, and can close."], "caution": "Some of these results are doubtful; see the notes after them.", "structure": {"cell": {"a": 3.243, "c": 12.524}, "sites": [["Ag", "2d", "1/3", "2/3", 0.246], ["Sc", "1a", 0, 0, 0], ["In", "1b", 0, 0, 0.5], ["O", "2d", "1/3", "2/3", 0.0805], ["O", "2d", "1/3", "2/3", 0.4126]], "relaxed_in": "r²SCAN", "starting_structure": "a calculated one from the Open Quantum Materials Database"}, "values": {"host_band_gap_eV": 2.18, "stable_charges": [2, 1, 0], "further_charges_may_be_stable": true, "transition_levels": [{"charges": "+2/+1", "above_valence_band_eV": 0.84, "below_conduction_band_eV": 1.33}, {"charges": "+1/0", "above_valence_band_eV": 1.55, "below_conduction_band_eV": 0.63}]}, "ground_state": {"method": "r²SCAN", "program": "our DFT code", "energy_above_hull_meV_per_atom": 3, "magnetic_order": "none"}, "notes_on_the_results": {"notes": ["Charges from +2 to 0 were calculated, in a supercell of 72 atoms whose images lie 9.7 Å apart. There, at one mean-value k-point, away from Γ, VASP relaxed seven defect structures with PBEsol, and then, with r²SCAN, the best at each charge that the defect held. A relaxation stops, often at its first step in the second functional, once it is predicted to gain under 4 meV more in the first or 8 meV in the second, and that gain is counted. One that runs out of steps may have up to 50 meV left. The size correction (after Kumagai and Oba) uses a static permittivity of 7.9 to 11.8 by axis. Of two sites it is on the one that is lowest at a charge of +2, by 0.29 eV in PBEsol. Its other charges were started only there, and on another site its levels may differ.", "VASP then ran HSE06 on three of the defect's structures and on the perfect cell, with the atoms held. Those are the states that were stable in r²SCAN or might become so, and the hybrid hasn't tested any other charge. The valence-band top is the perfect cell's highest level, moved by r²SCAN's step from its k-point to the true top, and the gap of 2.2 eV is HSE06's by our DFT code.", "As the Fermi level rises through the gap, the defect's charge goes from +2 to +1, then 0. (+2/+1) lies 0.84 eV above the valence-band top and 1.33 eV below the conduction-band bottom. (+1/0) lies 1.55 eV above the valence-band top and 0.63 eV below the conduction-band bottom. No negative state was found to be stable in the gap.", "Counting from the valence-band top, the study from r²SCAN's energies, in the same gap, has (+2/+1) at 0.93 eV; (+1/0) at 1.55 eV.", "At a charge of +2, its nearest Ag (at first 2.07 Å away) moves about 0.05 Å inwards, and its 3 nearest Sc (at first 2.13 Å away) move about 0.25 Å outwards. At a charge of +1, with one unpaired electron, its nearest Ag (at first 2.07 Å away) moves about 0.2 Å inwards, and its 3 nearest Sc (at first 2.13 Å away) move about 0.15 Å outwards. At a charge of 0, its nearest Ag (at first 2.07 Å away) moves about 0.4 Å inwards, and its 3 nearest Sc (at first 2.13 Å away) move about 0.05 Å outwards.", "No run was made at a negative charge, since the search stops where PBEsol shows no level of the defect's own for more electrons, so such a state isn't ruled out."]}, "run_times": {"this_property": ["Our DFT code, r²SCAN single point (8 atoms, 98 k-points): 7 s on 4 vCPUs (Intel Xeon).", "Our DFT code, HSE06 single point with band energies (8 atoms, 225 k-points, bands at 2 k-points): 63 s on 16 vCPUs (AMD EPYC).", "Our DFT code, r²SCAN single point with band energies (8 atoms, 225 k-points, bands at 4 k-points): 7 s on 4 vCPUs (Intel Xeon).", "Our DFT code, r²SCAN DFPT Γ-point phonons, permittivity and Born charges with their ground state (8 atoms, 225 k-points, further k-points of its own for the field's response): 25 s on 16 vCPUs (AMD EPYC).", "pydefect, finite-size charge corrections, 9 runs: 2 to 4 s each on 4 vCPUs, summing to 27 s.", "Its runs, timed or not, include those on the perfect crystal, and the semilocal search for the defect's structures."]}}